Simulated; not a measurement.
{"formula": "CaNi", "space_group": "P6_3/mmc", "property": "optical response and colour of a metal", "method": {"name": "r²SCAN+rVV10", "program": "dft", "known_error": "In our tests on 21 metals, its reflectance near 633 nm missed the measured one by 4 percentage points in the median, but by 19 to 28 in copper, TiN and AuAl₂, and in an earlier test by 38 in VN."}, "notes": ["The spectrum is that of independent particles, without local fields or spin–orbit coupling. The free electrons' damping isn't calculated, but taken as 0.1 eV. The transitions between bands are smeared by 0.1 eV, and their lifetimes, which would smooth peaks and dips, are left out.", "A reflectance is a flat surface's at normal incidence, and the colour is that of its mirror reflection in daylight. They and ε are means over polarisations. The film is free-standing and has that mean ε, and the sunlight is AM1.5G. The sphere is far smaller than the wavelength, and a value for a range is a mean over photon energy. The dip is the lowest clear local minimum from 390 to 750 nm, and its place is only rough.", "These are the figures of the magnetic order that is given, and can change much with that order. The plasma energy and colour can be far off if the moments are false. Local fields would change ε most for light polarised perpendicular to its layers.", "The lowest plasmon is taken as the first energy at which ε₁ rises through zero with an ε₂ under 2, or under 5 if that zero is sharp. The strongest peak of energy loss can lie far higher. Over 8 eV ε₁ often grazes zero, so the plasmon can be many eV wide, and another zero could have counted. Its energy hasn't been tested against measurement."], "caution": "The crystal's structure or ground state is in some doubt; see the notes after the results.", "structure": {"cell": {"a": 3.918, "c": 14.636}, "sites": [["Ca", "4f", "1/3", "2/3", 0.6209], ["Ni", "2b", 0, 0, 0.25], ["Ni", "2c", "1/3", "2/3", 0.25]], "relaxed_in": "r²SCAN+rVV10", "starting_structure": "a calculated one from the Alexandria database"}, "values": {"unscreened_plasma_energy_of_free_electrons_eV": 3.72, "least_unscreened_plasma_energy_over_polarisations_eV": 3.55, "polarisation_of_plasmon_and_onset": "none, as they are those of the mean ε", "lowest_plasmon_eV": 8.73, "interband_onset_eV": null, "reflectance_percent": {"450 nm": 49, "550 nm": 42, "633 nm": 43, "650 nm": 45}, "permittivity_at_633_nm": {"ε1": -0.89, "ε2": 10}, "dip_in_reflectance": {"wavelength_nm": 580, "reflectance_percent": 41}, "interband_ε2": {"0.5 eV": 16, "0.75 eV": 36, "1 eV": 25, "1.25 eV": 13, "1.5 eV": 13, "2 eV": 10, "3 eV": 8.8, "5 eV": 2.7}, "plasmonic_quality_−ε1/ε2_at_633_nm": 0.09, "colour_CIELAB": {"L*": 71, "a*": 2, "b*": -6, "C*": 6}, "sunlight_absorbed_by_an_opaque_piece_percent": 45, "daylight_through_a_10_nm_film_percent": 37, "width_of_hyperbolic_range_eV": 0.0, "absorption_of_a_small_sphere_in_water_um2_per_um3": {"400 to 700 nm": 23, "700 to 1350 nm": 9.9}, "mean_interband_ε2_from_800_to_2500_nm": 21}, "ground_state": {"method": "r²SCAN+rVV10", "program": "dft", "energy_above_hull_meV_per_atom": 7, "magnetic_order": "ferromagnetic", "kind_of_order_is_decided_in_this_method": false}, "notes_on_the_results": {"notes": ["The free electrons' plasma energy is 3.72 eV (3.8 across c and 3.6 along c). The mean ε₁ first rises through zero at 2.04 eV, but with an ε₂ of 10 that is too damped to count as a plasmon. The lowest zero that is sharp, or has little loss, is the plasmon at 8.73 eV. By axis, the lowest plasmons are: 6.87 eV (a zero at 1.41 eV is too damped) across c and none under 8 eV (a zero at 0.57 eV is too damped) along c.", "Up to 8 eV, the mean ε₂ of the transitions between bands has a local peak of 36 at 0.8 eV. It is already over 1 at 0.3 eV, the lowest energy that is looked at, so no onset is given. A clear window, in which it stays under 1 just above the plasmon, is looked for only where the plasmon lies under 5 eV.", "At 633 nm, by axis, ε is −1.0 + 13i across c and −0.67 + 5.0i along c. Depending on the polarisation, it reflects 48% across c and 34% along c, a contrast of 14 points.", "Between 0.5 and 5 eV, a small sphere of it in water absorbs with its most prominent peak at 4.69 eV, where its cross-section for each volume is 155 μm² per μm³ and ε is −2.7 + 2.2i for the polarisation that absorbs most. The sphere's plasmon needs ε₁ near −3.5 and a small ε₂.", "From 2.24 eV to 3.44 eV, ε₁ is negative for one polarisation and positive for another, and that is the widest of several such stretches. But to count as hyperbolic it has to be larger in size than ε₂ in both, and no such range is 0.05 eV wide. Within that stretch it comes nearest at 2.66 eV, where ε is −4.2 + 13i across c and 2.1 + 7.0i along c.", "The remaining notes are on the crystal's structure and ground state.", "The magnetic order is undecided, since the lowest states are too close to rank with confidence. DFT often gives a metal weak moments that the real one lacks, so this one's may not be real."]}, "run_times": {"this_property": ["r²SCAN+rVV10 single point with independent-particle optics (8 atoms, 676 k-points, 153 bands, k·p interpolation between the k-points, spin-polarised): 82 s on 16 vCPUs (AMD EPYC)."]}}